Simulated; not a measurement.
{"formula": "NdVGe3", "space_group": "P6_3/mmc", "property": "electric field gradients and quadrupole couplings", "method": {"name": "r²SCAN", "program": "our DFT code", "known_error": "In our tests on 74 crystals, none a known magnet or with a U, 83 quadrupole couplings lay typically 10% from the measured ones, but small ones can be far off, and in four salts with nearly degenerate d orbitals Fe's Mössbauer splittings were mostly 1.6 to 3 times too large."}, "notes": ["The gradients are for atoms at rest. Vzz is the tensor's principal value of largest size. A coupling is the size of eQVzz/h, for the isotope's tabulated quadrupole moment Q (Stone, IAEA, INDC(NDS)-0833, 2021).", "The gradients are those of the magnetic state, whose order, uneven filling of the orbitals or slight distortion can give a site a gradient or an asymmetry that the structure's symmetry forbids. Where it makes a site's atoms differ, the largest is given. An NQR line leaves out the hyperfine field of that order, which would split it.", "In our tests on five metals of lanthanides with 4f in the core, each relaxed in both codes, our DFT code's and VASP's gradients at atoms other than the lanthanide and Pt differed by up to a quarter, and small ones and their asymmetries by more.", "Any hyperfine field from the 4f moments of Nd is left out.", "The remaining notes are on the crystal's structure and ground state.", "Nd is calculated as trivalent, with its 4f electrons held in the core, so their moment and levels are left out. Its PAW file is pslibrary's, regenerated with an added f projector that was set by agreement with VASP.", "r²SCAN can give a metal moments that are too large, or that the real one lacks, and can choose the wrong order."], "caution": "Some of these results are doubtful; see the notes after them.", "values": {"sites": {"Nd": {"Vzz_1e21_V_per_m2": null}, "V": {"Vzz_1e21_V_per_m2": -0.92, "asymmetry": 0.0, "Vzz_axis": "along c", "isotope": "51V", "quadrupole_coupling_size_MHz": 1.16, "highest_NQR_line_MHz": 0.249}, "Ge": {"Vzz_1e21_V_per_m2": 2.74, "asymmetry": 0.39, "isotope": "73Ge", "quadrupole_coupling_size_MHz": 13.0, "highest_NQR_line_MHz": 2.13}}}, "structure": {"cell": {"a": 6.216, "c": 5.746}, "sites": [["Nd", "2c", "1/3", "2/3", 0.25], ["V", "2a", 0, 0, 0], ["Ge", "6h", 0.8029, 0.6058, 0.25]], "relaxed_in": "r²SCAN", "starting_structure": "a calculated one from the Materials Project"}, "ground_state": {"method": "r²SCAN", "program": "our DFT code", "energy_above_hull_meV_per_atom": 0, "magnetic_order_without_4f_moments": "antiferromagnetic"}, "notes_on_the_results": {"notes": ["In 10²¹ V/m², Vzz comes out as +0.55 (asymmetry 0.00) at Nd. That isn't given as a value, since the 4f electrons are frozen as a round shell, which leaves out their own gradient.", "By Löwdin's projections, V's d orbitals hold 4.03 electrons, and dxy + dx²−y² − (dxz + dyz)/2 − dz² is +0.06, with z along the axis of Vzz. These counts move charge from anions to cations, so they compare only between sites with like neighbours, and to about 0.03 electron. A positive imbalance makes Vzz more positive, but uneven p orbitals, which aren't counted, often outweigh it.", "At Ge, a coarser mesh of k-points may change the gradient by up to a quarter, or by 0.04 × 10²¹ V/m² where it is small."]}, "run_times": {"this_property": ["Our DFT code, r²SCAN single point with electric field gradients, 2 runs (10 atoms, spin-polarised): 41 s (1,100 k-points) and 93 s (2,366 k-points) on 16 vCPUs (AMD EPYC).", "Our DFT code, r²SCAN single point (10 atoms, 576 k-points, spin-polarised): 26 s on 16 vCPUs (AMD EPYC).", "Together these used 43 vCPU-minutes."]}}